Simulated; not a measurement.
{"series": "Core levels of the products of the adsorption of the metal carbonyls on bare CoSi₂(111), ending in a Si–Co–Si trilayer", "what_changes": "the metal", "about": "These values are gathered from the members' own records, and the series may have further members that aren't given here. A pair of members is compared in the methods that have both. The methods disagree on it if two put it in opposite orders, each by more than any stated margin, and it's otherwise too close to tell if one is within that margin. Signs are counted likewise. A percentage is null where the mean size is within the margin. Agreement between methods doesn't show that they're right.", "quantities": [{"quantity": "C 1s binding energy from the Fermi level, in eV", "methods_and_checks": ["Plane-wave PAW DFT in VASP 6.6.1, as the difference of total energies with and without a core hole, corrected on a surface for the hole's periodic images. Each functional takes the same structure, which r²SCAN+rVV10 in our DFT code relaxed, mostly from a learned potential's proposal. Each element's binding energies are tied to one measured line, so the functionals' agreement on their size shows little, and it's their changes between members that test them. The runs have a frozen core, and on our test molecules r²SCAN's 2p shifts of Al, Si, P and S were on average 6 to 7% larger than all-electron PySCF's, by up to 0.6 eV, and some metals' were off by as large a share or more. A small shift whose initial- and final-state parts nearly cancel can be off by a larger one. A member with unlike atoms of an element gives the sort that its note names. Unless the quantity names an element, that atom can be of another element from one member to the next, as the one that binds comes first. Outside metals each face has its own zero, its vacuum level, so a change of binding energy between faces includes that of their potentials, and spectra wouldn't show it as it stands. Members can differ in their site and coverage, and their own records have the known errors."], "members": [{"member": "Mo(CO)6", "note": "1s of C in CO, bonded to O, and to Co of the surface; its sort is unchecked against measurements", "r²SCAN": 285.98, "RPBE": 285.83, "PBEsol": 286.04}, {"member": "W(CO)6", "note": "1s of C in CO, bonded to O, and to Co of the surface; its sort is unchecked against measurements", "r²SCAN": 285.99, "RPBE": 285.83, "PBEsol": 286.04}], "agreement": {"margin": 0.1, "all methods": {"on_each_member's_sign": {"agree": 2, "disagree": 0}, "on_each_pair's_order": {"agree": 0, "disagree": 0, "too_close_to_tell": 1}}, "RPBE against r²SCAN": {"on_each_member's_sign": {"agree": 2, "disagree": 0}, "on_each_pair's_order": {"agree": 0, "disagree": 0, "too_close_to_tell": 1}, "mean_difference": -0.155, "mean_absolute_difference_as_percent_of_the_mean_size": 0.1, "mean_absolute_difference_in_changes_between_members_as_percent_of_their_mean_size": null}, "PBEsol against r²SCAN": {"on_each_member's_sign": {"agree": 2, "disagree": 0}, "on_each_pair's_order": {"agree": 0, "disagree": 0, "too_close_to_tell": 1}, "mean_difference": 0.055, "mean_absolute_difference_as_percent_of_the_mean_size": 0.0, "mean_absolute_difference_in_changes_between_members_as_percent_of_their_mean_size": null}}}, {"quantity": "O 1s binding energy from the Fermi level, in eV", "methods_and_checks": ["Plane-wave PAW DFT in VASP 6.6.1, as the difference of total energies with and without a core hole, corrected on a surface for the hole's periodic images. Each functional takes the same structure, which r²SCAN+rVV10 in our DFT code relaxed, mostly from a learned potential's proposal. Each element's binding energies are tied to one measured line, so the functionals' agreement on their size shows little, and it's their changes between members that test them. The runs have a frozen core, and on our test molecules r²SCAN's 2p shifts of Al, Si, P and S were on average 6 to 7% larger than all-electron PySCF's, by up to 0.6 eV, and some metals' were off by as large a share or more. A small shift whose initial- and final-state parts nearly cancel can be off by a larger one. A member with unlike atoms of an element gives the sort that its note names. Unless the quantity names an element, that atom can be of another element from one member to the next, as the one that binds comes first. Outside metals each face has its own zero, its vacuum level, so a change of binding energy between faces includes that of their potentials, and spectra wouldn't show it as it stands. Members can differ in their site and coverage, and their own records have the known errors."], "members": [{"member": "Mo(CO)6", "note": "1s of O in CO, bonded to C; its sort is unchecked against measurements", "r²SCAN": 531.93, "RPBE": 531.9, "PBEsol": 532.02}, {"member": "W(CO)6", "note": "1s of O in CO, bonded to C; its sort is unchecked against measurements", "r²SCAN": 531.94, "RPBE": 531.9, "PBEsol": 532.02}], "agreement": {"margin": 0.1, "all methods": {"on_each_member's_sign": {"agree": 2, "disagree": 0}, "on_each_pair's_order": {"agree": 0, "disagree": 0, "too_close_to_tell": 1}}, "RPBE against r²SCAN": {"on_each_member's_sign": {"agree": 2, "disagree": 0}, "on_each_pair's_order": {"agree": 0, "disagree": 0, "too_close_to_tell": 1}, "mean_difference": -0.035, "mean_absolute_difference_as_percent_of_the_mean_size": 0.0, "mean_absolute_difference_in_changes_between_members_as_percent_of_their_mean_size": null}, "PBEsol against r²SCAN": {"on_each_member's_sign": {"agree": 2, "disagree": 0}, "on_each_pair's_order": {"agree": 0, "disagree": 0, "too_close_to_tell": 1}, "mean_difference": 0.085, "mean_absolute_difference_as_percent_of_the_mean_size": 0.0, "mean_absolute_difference_in_changes_between_members_as_percent_of_their_mean_size": null}}}, {"quantity": "shift from the substrate's own line, of a surface atom that the species has changed, in eV", "methods_and_checks": ["Plane-wave PAW DFT in VASP 6.6.1, as the difference of total energies with and without a core hole, corrected on a surface for the hole's periodic images. Each functional takes the same structure, which r²SCAN+rVV10 in our DFT code relaxed, mostly from a learned potential's proposal. Each element's binding energies are tied to one measured line, so the functionals' agreement on their size shows little, and it's their changes between members that test them. The runs have a frozen core, and on our test molecules r²SCAN's 2p shifts of Al, Si, P and S were on average 6 to 7% larger than all-electron PySCF's, by up to 0.6 eV, and some metals' were off by as large a share or more. A small shift whose initial- and final-state parts nearly cancel can be off by a larger one. A member with unlike atoms of an element gives the sort that its note names. Unless the quantity names an element, that atom can be of another element from one member to the next, as the one that binds comes first. Outside metals each face has its own zero, its vacuum level, so a change of binding energy between faces includes that of their potentials, and spectra wouldn't show it as it stands. Members can differ in their site and coverage, and their own records have the known errors."], "members": [{"member": "Mo(CO)6", "note": "2p3/2 of surface Co bonded to 7 Si, and to C of the species; its sort is unchecked against measurements", "r²SCAN": 0.54, "RPBE": 0.5, "PBEsol": 0.5}, {"member": "W(CO)6", "note": "2p3/2 of surface Co bonded to 7 Si, and to C of the species; its sort is unchecked against measurements", "r²SCAN": 0.54, "RPBE": 0.5, "PBEsol": 0.5}], "agreement": {"margin": 0.1, "all methods": {"on_each_member's_sign": {"agree": 2, "disagree": 0}, "on_each_pair's_order": {"agree": 0, "disagree": 0, "too_close_to_tell": 1}}, "RPBE against r²SCAN": {"on_each_member's_sign": {"agree": 2, "disagree": 0}, "on_each_pair's_order": {"agree": 0, "disagree": 0, "too_close_to_tell": 1}, "mean_difference": -0.04, "mean_absolute_difference_as_percent_of_the_mean_size": 7.4, "mean_absolute_difference_in_changes_between_members_as_percent_of_their_mean_size": null}, "PBEsol against r²SCAN": {"on_each_member's_sign": {"agree": 2, "disagree": 0}, "on_each_pair's_order": {"agree": 0, "disagree": 0, "too_close_to_tell": 1}, "mean_difference": -0.04, "mean_absolute_difference_as_percent_of_the_mean_size": 7.4, "mean_absolute_difference_in_changes_between_members_as_percent_of_their_mean_size": null}}}]}